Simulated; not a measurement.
{"formula": "Sc2SeS2", "space_group": "Immm", "property": "point defect", "of": {"defect": "Cl on S's site"}, "method": {"name": "HSE06 supercell at one k-point, with the atoms held where r²SCAN left them after a search in PBEsol, and corrected for its size", "program": "VASP 6.6.1, with our DFT code for the band gap and the permittivities, and pydefect 0.10.1 for the correction", "known_error": "Twenty donors' levels were 0.13 eV from measured ones on average, but the eight deeper than 0.1 eV were 0.3 off and the worst 1.2."}, "notes": ["Charges from +1 to −1 were calculated, in a supercell of 50 atoms whose images lie 10.9 Å apart. There, at one mean-value k-point, away from Γ, VASP relaxed ten defect structures with PBEsol, and then, with r²SCAN, the best at each charge that the defect held. A relaxation stops, often at its first step in the second functional, once it is predicted to gain under 4 meV more in the first or 8 meV in the second, and that gain is counted. One that runs out of steps may have up to 50 meV left. The size correction (after Kumagai and Oba) uses a static permittivity of 15 to 22 by axis.", "Only the nearest neighbours are listed, so longer bonds may be left out.", "A shallow level's depth isn't the hybrid's own, since the model takes its mass and permittivity from the study in r²SCAN.", "The remaining notes are on the crystal's structure and ground state.", "The gap in r²SCAN is typically 20 to 30% too narrow, by our tests."], "caution": "Some of these results are doubtful; see the notes after them.", "structure": {"cell": {"a": 3.765, "b": 5.112, "c": 11.86}, "sites": [["Sc", "4i", 0, 0, 0.1631], ["Se", "2b", 0, 0.5, 0.5], ["S", "4j", 0.5, 0, 0.3098]], "relaxed_in": "r²SCAN", "starting_structure": "a calculated one, made by putting other elements into a structure from the Materials Project or the Crystallography Open Database and relaxing it with the learned potential PET-OMat"}, "values": {"host_band_gap_eV": 2.13, "stable_charges": [1, 0], "transition_levels": [{"charges": "+1/0", "above_valence_band_eV": 2.11, "below_conduction_band_eV": 0.02, "kind": "shallow donor"}]}, "ground_state": {"method": "r²SCAN", "program": "our DFT code", "energy_above_hull_meV_per_atom": 13, "magnetic_order": "none"}, "notes_on_the_results": {"notes": ["VASP then ran HSE06 on two of the defect's structures and on the perfect cell, with the atoms held. Those are the states that were stable in r²SCAN or might become so, and the hybrid hasn't tested any other charge. The valence-band top is the perfect cell's highest level, moved by r²SCAN's step from its k-point to the true top, and the gap of 2.1 eV is HSE06's by our DFT code.", "As the Fermi level rises through the gap, the defect's charge goes from +1 to 0. (+1/0) is shallow: no deeper state of its electron was found, and a hydrogen-like model with a calculated band mass of 0.5 free-electron masses binds it by roughly 0.021 eV. No negative state was found to be stable in the gap.", "Counting from the valence-band top, the study from r²SCAN's energies, in the same gap, has (+1/0) shallow, about 0.021 eV from the conduction-band bottom by a hydrogen-like model.", "At a charge of +1, it has 4 Sc at 2.72 Å, where S had 4 Sc at 2.57 Å.", "At a charge of −1 the extra electrons spread widely from each of the search's usual starting structures that settled in PBEsol, whose conduction band lies too low. So four distorted starting structures were relaxed again at a k-point where that band lies 0.20 eV higher. None gave a settled structure with those electrons localised in the gap. A DX centre isn't ruled out."]}, "run_times": {"this_property": ["Our DFT code, r²SCAN single point (5 atoms, 72 k-points): 5 s on 4 vCPUs (AMD EPYC).", "Our DFT code, HSE06 single point with band energies (5 atoms, 72 k-points, bands at 3 k-points): 80 s on 16 vCPUs (AMD EPYC).", "Our DFT code, r²SCAN single point with band energies (5 atoms, 243 k-points, bands at 4 k-points): 9 s on 4 vCPUs (AMD EPYC).", "Our DFT code, r²SCAN DFPT Γ-point phonons, permittivity and Born charges with their ground state (5 atoms, 144 k-points, further k-points of its own for the field's response): 17 s on 16 vCPUs (AMD EPYC).", "pydefect, finite-size charge corrections, 10 runs: 2 to 4 s each on 4 vCPUs, summing to 24 s.", "Its runs, timed or not, include those on the perfect crystal, and the semilocal search for the defect's structures."]}}